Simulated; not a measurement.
{"formula": "C14H12B2F8N2O2", "space_group": "P2_1/c", "property": "relaxed structure and formation energy", "method": {"name": "r²SCAN+rVV10", "program": "dft", "known_error": "On molecular and organic crystals with hydrogen in our tests, none with a Hubbard U, it put 14 formation energies 0.1 eV per atom below their measured enthalpies, and made volumes 5% too small, on average. Its competing phases and elements may have used any of our builds. Put on one zero, their energies agreed within 0.13 meV per atom in nine of ten, but about one magnetic run in fifty ended in another state."}, "notes": ["DFT took every step of the relaxation. No distortion of lower symmetry was looked for, except any that an order of spins or orbitals brings, so the crystal may be unstable against one.", "The hull is built from a list of measured and predicted phases of these elements, in the same method. Most of those were relaxed by a learned potential and then loosely by DFT, which in a few left the potential's cell as it was.", "The formation energy leaves out zero-point energy, which matters with so much hydrogen.", "The cohesive energy is relative to free atoms, and not to free molecules.", "An organic compound can lie far above the hull and still keep, since its bonds change only over high barriers.", "The groups are judged by their atoms' distances, and leave out bonds to metals.", "A label such as C1 counts that element's sites, in the structure's order.", "The formation energy is relative to graphite, H₂ molecules, α-rhombohedral B, O₂ molecules, N₂ molecules and F₂ molecules.", "Our list of phases has no other structure of this formula, so none was compared.", "In a crystal of molecules, the gap in r²SCAN+rVV10 was typically 35 to 45% narrower than by G₀W₀ in our tests."], "caution": "Some of these results are doubtful; see the notes after them.", "values": {"formation_energy_eV_per_atom": -0.896, "energy_above_hull_meV_per_atom": 220, "cohesive_energy_eV_per_atom": 5.17, "band_gap_eV": 2.26, "gap_is_direct": true, "least_direct_gap_eV": 2.26, "density_g_per_cm3": 1.8, "volume_Å3_per_atom": 9.53, "magnetic_order": "none", "covalent_groups_of_non_metals_per_formula_unit": {"C14H12N2O2": 1, "BF4": 2}, "dimensions_of_bonding": 0, "is_polar": false, "nearest_neighbours_Å": {"C–H": 1.08, "C–O": 1.22, "C–N": 1.34, "C–C": 1.38, "B–F": 1.4}, "neighbours": {"C1": "1 O at 1.22 Å and 2 C at 1.48 and 1.49 Å", "C2 and C3": "3 C at 1.38 to 1.49 Å", "C4 and C6": "1 H at 1.08 Å, 1 N at 1.34 to 1.35 Å and 1 C at 1.38 Å (N–C–C 120 to 121°)", "C5": "1 H at 1.08 Å and 2 C at 1.38 Å (C–C–C 119°)", "C7": "3 H at 1.09 Å and 1 N at 1.47 Å", "H1, H2, H3, H4, H5 and H6": "1 C at 1.08 to 1.09 Å", "B": "4 F (2 at 1.40 and 2 at 1.41 Å)", "O": "1 C at 1.22 Å", "N": "3 C (1 at 1.34, 1 at 1.35 and 1 at 1.47 Å)", "F1, F2, F3 and F4": "1 B at 1.40 to 1.41 Å"}, "lowest_mixture_of_other_formulas": [{"formula": "NH4BF4", "space_group": "Pnma", "share_of_atoms": 0.5, "formation_energy_eV_per_atom": -1.911, "structure_is_from": "the Materials Project"}, {"formula": "C", "share_of_atoms": 0.35}, {"formula": "H2O", "space_group": "R-3", "share_of_atoms": 0.15, "formation_energy_eV_per_atom": -1.067, "structure_is_from": "the Materials Project"}], "energy_above_that_mixture_meV_per_atom": 220}, "structure": {"cell": {"a": 7.854, "b": 7.607, "c": 12.962, "beta": 100.28}, "sites": [["C", "4e", 0.0059, 0.1627, 0.0621], ["C", "4e", 0.0807, 0.6574, 0.5487], ["C", "4e", 0.0858, 0.5037, 0.6081], ["C", "4e", 0.1598, 0.6924, 0.0941], ["C", "4e", 0.1691, 0.5054, 0.7117], ["C", "4e", 0.2442, 0.6589, 0.7539], ["C", "4e", 0.3197, 0.5324, 0.2425], ["H", "4e", 0.1635, 0.5709, 0.051], ["H", "4e", 0.1773, 0.1106, 0.2604], ["H", "4e", 0.2212, 0.0468, 0.7696], ["H", "4e", 0.3117, 0.6685, 0.834], ["H", "4e", 0.4189, 0.5678, 0.3088], ["H", "4e", 0.3739, 0.4614, 0.1831], ["B", "4e", 0.368, 0.2372, 0.4596], ["O", "4e", 0.0123, 0.2041, 0.6147], ["N", "4e", 0.2379, 0.6943, 0.195], ["F", "4e", 0.2324, 0.1134, 0.4438], ["F", "4e", 0.2971, 0.0946, 0.9667], ["F", "4e", 0.481, 0.1987, 0.5529], ["F", "4e", 0.4545, 0.2315, 0.3742]], "relaxed_in": "r²SCAN+rVV10", "before_relaxation": {"source": "a measured one from the Crystallography Open Database", "space_group": "P2_1/c", "cell": {"a": 8.183, "b": 7.998, "c": 13.072, "beta": 103.36}, "sites": [["C", "4e", 0.0033, 0.1471, 0.0677], ["C", "4e", 0.0867, 0.6499, 0.5445], ["C", "4e", 0.0901, 0.511, 0.6091], ["C", "4e", 0.1681, 0.7069, 0.0856], ["C", "4e", 0.1762, 0.5211, 0.7132], ["C", "4e", 0.2546, 0.6665, 0.7503], ["C", "4e", 0.333, 0.5429, 0.2297], ["H", "4e", 0.1666, 0.6139, 0.0427], ["H", "4e", 0.1807, 0.0706, 0.2574], ["H", "4e", 0.2511, 0.0449, 0.7218], ["H", "4e", 0.3121, 0.6736, 0.8204], ["H", "4e", 0.385, 0.5575, 0.3029], ["H", "4e", 0.417, 0.514, 0.1922], ["B", "4e", 0.3575, 0.2448, 0.4653], ["O", "4e", 0.0027, 0.2342, 0.6246], ["N", "4e", 0.2501, 0.6997, 0.187], ["F", "4e", 0.2466, 0.1143, 0.4523], ["F", "4e", 0.2738, 0.1051, 0.9467], ["F", "4e", 0.4463, 0.2484, 0.562], ["F", "4e", 0.4485, 0.2337, 0.3913]]}}, "measured": ["Measured at an unlisted temperature: a = 8.183 Å, b = 7.998 Å, c = 13.072 Å and β = 103.36° (Journal of Organic Chemistry, 2013; COD 4028511). The relaxed volume is 8.5% smaller. In the measured cell, the relaxed fractional coordinates put the farthest atom 0.72 Å from its measured place. One B atom's 4 nearest F in the measured crystal lie at a mean of 1.35 Å, and in the relaxed one the same atoms lie at a mean of 1.40 Å. Either the calculation or the measurement may be at fault, since published coordinates are often much less sure than the cell."], "notes_on_the_results": {"notes": ["The crystal's relaxation moved far from the starting structure.", "Its volume ends 8% smaller than in the measured structure from which it began. The calculation leaves out thermal and zero-point expansion.", "The strongest bonds, judged by their lengths, form separate C₁₄H₁₂O₂N₂ and BF₄ groups, and the shortest contact between those is H–F at 2.00 Å. Between atoms other than H it is N–F at 2.74 Å.", "Started from a learned potential's guess instead, DFT ends with 80 of the 80 atoms over 0.15 Å from the places that are given, by up to 1.32 Å for F, in a cell that is strained by up to 8%. That is 51 meV lower for all 80 atoms together, though on another k-mesh.", "No moments survive from a start with parallel spins.", "The band gap is direct, at Γ. The valence bands are as high at the zone-boundary point k = (0.5, 0, 0), to within 0.01 eV. Here k is in the reciprocal axes of the conventional cell."]}, "run_times": {"relaxation_and_ground_state": ["The learned potential PET-MAD, first guess at the structure, which DFT may not use (80 atoms): 35 s on 4 vCPUs (Intel Xeon).", "r²SCAN+rVV10 single point, 2 runs (80 atoms, 12 k-points, spin-polarised): 12 to 17 s each on 16 vCPUs.", "r²SCAN+rVV10 relaxation, 6 runs (80 atoms): from 22 s (12 k-points, 5 steps) to 64 s (12 k-points, 18 steps) on 16 vCPUs (Intel Xeon), summing to 3.9 min.", "r²SCAN+rVV10 single point with band energies, 2 runs (80 atoms, 12 k-points): 34 s (bands at 24 k-points) and 66 s (bands at 66 k-points) on 16 vCPUs (Intel Xeon).", "Together these used 98 vCPU-minutes."]}}